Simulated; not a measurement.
{"formula": "CuZn(SO4)2", "space_group": "P2_1/c", "property": "electric field gradients and quadrupole couplings", "method": {"name": "r²SCAN+U (U = 3 eV on Cu)", "program": "dft", "known_error": "In our tests on 74 crystals, none a known magnet or with a U, 83 quadrupole couplings lay typically 10% from the measured ones, but small ones can be far off, and in four salts with nearly degenerate d orbitals Fe's Mössbauer splittings were mostly 1.6 to 3 times too large."}, "notes": ["The gradients are for atoms at rest. Vzz is the tensor's principal value of largest size. A coupling is the size of eQVzz/h, for the isotope's tabulated quadrupole moment Q (Stone, IAEA, INDC(NDS)-0833, 2021). A site's number counts its element's sites in the structure's order.", "The gradients are those of the magnetic state, whose order, uneven filling of the orbitals or slight distortion can give a site a gradient or an asymmetry that the structure's symmetry forbids. Where it makes a site's atoms differ, the largest is given. An NQR line leaves out the hyperfine field of that order, which would split it.", "The remaining notes are on the crystal's structure and ground state.", "In our tests on ten oxides and oxychlorides of divalent Cu, the gap in r²SCAN with a U missed measured ones by 0.4 eV on average, and was from 1.0 too narrow to 0.4 too wide.", "r²SCAN+U can choose the wrong magnetic order, or give one to a crystal that really has none."], "caution": "The crystal's structure or ground state is in some doubt; see the notes after the results.", "structure": {"cell": {"a": 4.83, "b": 8.475, "c": 7.956, "beta": 122.32}, "sites": [["Cu", "2a", 0, 0, 0], ["Zn", "2d", 0.5, 0, 0.5], ["S", "4e", 0.1894, 0.1822, 0.7275], ["O", "4e", 0.1226, 0.6357, 0.9492], ["O", "4e", 0.1855, 0.1392, 0.2407], ["O", "4e", 0.2373, 0.1223, 0.915], ["O", "4e", 0.4684, 0.1319, 0.7144]], "relaxed_in": "r²SCAN+U (U = 3 eV on Cu)", "starting_structure": "a guess, made by putting other elements into another crystal's structure, and relaxing or resizing it with learned potentials"}, "values": {"sites": {"Cu": {"Vzz_1e21_V_per_m2": -17.4, "asymmetry": 0.06, "Vzz_axis": "at 86° to its shortest bond (to O)", "isotope": "63Cu", "quadrupole_coupling_size_MHz": 92.5, "highest_NQR_line_MHz": 46.3}, "Zn": {"Vzz_1e21_V_per_m2": -3.65, "asymmetry": 0.57, "isotope": "67Zn", "quadrupole_coupling_size_MHz": 10.8, "highest_NQR_line_MHz": 3.06}, "S": {"Vzz_1e21_V_per_m2": -1.71, "asymmetry": 0.71, "isotope": "33S", "quadrupole_coupling_size_MHz": 2.87, "highest_NQR_line_MHz": 1.55}, "O1": {"Vzz_1e21_V_per_m2": 14.1, "asymmetry": 0.27, "isotope": "17O", "quadrupole_coupling_size_MHz": 8.72, "highest_NQR_line_MHz": 2.58}, "O2": {"Vzz_1e21_V_per_m2": 14.3, "asymmetry": 0.62, "isotope": "17O", "quadrupole_coupling_size_MHz": 8.84, "highest_NQR_line_MHz": 2.49}, "O3": {"Vzz_1e21_V_per_m2": 14.7, "asymmetry": 0.29, "isotope": "17O", "quadrupole_coupling_size_MHz": 9.11, "highest_NQR_line_MHz": 2.69}, "O4": {"Vzz_1e21_V_per_m2": 14.2, "asymmetry": 0.22, "isotope": "17O", "quadrupole_coupling_size_MHz": 8.77, "highest_NQR_line_MHz": 2.61}}}, "ground_state": {"method": "r²SCAN+U", "program": "dft", "energy_above_hull_meV_per_atom": 0, "magnetic_order": "antiferromagnetic"}, "notes_on_the_results": {"notes": ["Among the atoms of Cu, Vzz lies along 2 different directions.", "By Löwdin's projections, Cu's d orbitals hold 9.21 electrons, and dxy + dx²−y² − (dxz + dyz)/2 − dz² is −0.71, with z along the axis of Vzz. These counts move charge from anions to cations, so they compare only between sites with like neighbours, and to about 0.03 electron. A positive imbalance makes Vzz more positive, but uneven p orbitals, which aren't counted, often outweigh it.", "The remaining notes are on the crystal's structure and ground state.", "The electrons with a U may settle in several states, and this is the lowest that a search found in this cell."]}, "run_times": {"this_property": ["r²SCAN+U single point with electric field gradients (24 atoms, 144 k-points, spin-polarised): 49 s on 16 vCPUs (AMD EPYC).", "r²SCAN+U single point (24 atoms, 144 k-points, spin-polarised): 51 s on 16 vCPUs (AMD EPYC).", "Together these used 27 vCPU-minutes."]}}